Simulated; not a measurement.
{"formula": "La4Cu3Sb8", "space_group": "P-4m2", "property": "optical response and colour of a metal", "method": {"name": "r²SCAN+rVV10", "program": "dft", "known_error": "In our tests on 21 metals, its reflectance near 633 nm missed the measured one by 4 percentage points in the median, but by 19 to 28 in copper, TiN and AuAl₂, and in an earlier test by 38 in VN."}, "notes": ["The spectrum is that of independent particles, without local fields or spin–orbit coupling. The free electrons' damping isn't calculated, but taken as 0.1 eV. The transitions between bands are smeared by 0.1 eV, and their lifetimes, which would smooth peaks and dips, are left out.", "A reflectance is a flat surface's at normal incidence, and the colour is that of its mirror reflection in daylight. They and ε are means over polarisations. The film is free-standing and has that mean ε, and the sunlight is AM1.5G. The sphere is far smaller than the wavelength, and a value for a range is a mean over photon energy. The dip is the lowest clear local minimum from 390 to 750 nm, and its place is only rough.", "r²SCAN+rVV10 puts the filled d bands of Cu too high, so any transitions from them begin too low, in a true metal by some tenths of an eV. r²SCAN+rVV10 misplaces the f levels of La, so the transitions from or to them are unreliable.", "The lowest plasmon is taken as the first energy at which ε₁ rises through zero with an ε₂ under 2, or under 5 if that zero is sharp. The strongest peak of energy loss can lie far higher. Over 8 eV ε₁ often grazes zero, so the plasmon can be many eV wide, and another zero could have counted. Its energy hasn't been tested against measurement."], "values": {"unscreened_plasma_energy_of_free_electrons_eV": 4.07, "least_unscreened_plasma_energy_over_polarisations_eV": 0.95, "polarisation_of_plasmon_and_onset": "across c", "lowest_plasmon_eV": 14.38, "interband_onset_eV": null, "reflectance_percent": {"450 nm": 44, "550 nm": 44, "633 nm": 43, "650 nm": 42}, "permittivity_at_633_nm": {"ε1": 5.0, "ε2": 12}, "dip_in_reflectance": {"wavelength_nm": 690, "reflectance_percent": 42}, "interband_ε2": {"0.5 eV": 31, "0.75 eV": 23, "1 eV": 17, "1.25 eV": 12, "1.5 eV": 9.5, "2 eV": 12, "3 eV": 15, "5 eV": 8.6}, "colour_CIELAB": {"L*": 72, "a*": -1, "b*": -2, "C*": 2}, "sunlight_absorbed_by_an_opaque_piece_percent": 47, "daylight_through_a_10_nm_film_percent": 33, "width_of_hyperbolic_range_eV": 0.26, "absorption_of_a_small_sphere_in_water_um2_per_um3": {"400 to 700 nm": 14, "700 to 1350 nm": 7.8}, "mean_interband_ε2_from_800_to_2500_nm": 17}, "structure": {"cell": {"a": 4.386, "c": 20.33}, "sites": [["La", "2g", 0, 0.5, 0.1266], ["La", "2g", 0, 0.5, 0.6158], ["Cu", "1a", 0, 0, 0], ["Cu", "1b", 0.5, 0.5, 0], ["Cu", "1c", 0.5, 0.5, 0.5], ["Sb", "2e", 0, 0, 0.2544], ["Sb", "2f", 0.5, 0.5, 0.2552], ["Sb", "2g", 0, 0.5, 0.4356], ["Sb", "2g", 0, 0.5, 0.9264]], "relaxed_in": "r²SCAN+rVV10", "starting_structure": "a calculated one from the Alexandria database"}, "ground_state": {"method": "r²SCAN+rVV10", "program": "dft", "energy_above_hull_meV_per_atom": 3, "magnetic_order": "none"}, "notes_on_the_results": {"notes": ["The free electrons' plasma energy is 4.07 eV (4.9 across c and 0.9 along c). The plasmon is given for light polarised across c, where the crystal conducts best. That polarisation's ε₁ first rises through zero at 1.76 eV, but with an ε₂ of 11 that is too damped to count as a plasmon. The lowest zero that is sharp, or has little loss, is the plasmon at 14.38 eV.", "Up to 8 eV, the mean ε₂ of the transitions between bands has a local peak of 15 at 3.0 eV. For light polarised across c, the ε₂ of the transitions between bands is already over 1 at 0.3 eV, the lowest energy that is looked at, so no onset is given. A clear window, in which it stays under 1 just above the plasmon, is looked for only where the plasmon lies under 5 eV.", "At 633 nm, depending on the polarisation, it reflects 44% across c and 39% along c, a contrast of 5 points.", "The absorption of a small sphere of it in water has no strong, clear peak between 0.5 and 5 eV, but rises to 61 μm² per μm³ by 5 eV. The sphere's plasmon needs ε₁ near −3.5 and a small ε₂.", "From 0.53 eV to 0.79 eV the crystal is hyperbolic: ε₁ is negative for one polarisation and positive for another, and in both larger in size than ε₂. The loss matters least at 0.60 eV, where ε is −87 + 36i across c and 17 + 16i along c. Its lower end is set by the positive ε₁, and just beyond it ε is 16 + 16i along c. Its upper end is set by the positive ε₁, and just beyond it ε is 17 + 17i along c."]}, "run_times": {"this_property": ["r²SCAN+rVV10 single point with independent-particle optics (15 atoms, 196 k-points, 98-point k-mesh for the optics, 269 bands, k·p interpolation between the k-points): 1.7 min on 16 vCPUs (Intel Xeon)."]}}